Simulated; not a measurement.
{"formula": "RhAg3Zn4", "space_group": "P4/mmm", "property": "orbital make-up of the electronic states", "method": {"name": "r²SCAN, with Löwdin's projections of the states", "program": "our DFT code", "known_error": "In our tests on 61 crystals, our DFT code and VASP agreed within 0.05 eV on a centre and 1 point on a share nine times in ten, but another choice of orbitals often changes a share by 10 to 60% of itself, and typically moves a centre by 0.1 eV, or by 0.3 for an early metal's d and 0.7 for a metal's p."}, "notes": ["Our DFT code projects the states on free atoms' orbitals, made orthogonal by Löwdin's method, and our own script averages over energy, so counts and shares are approximate.", "A shell's centre is the mean energy of the middle 80% of its filled states, over all its element's atoms, and its marks are the means around their 10% and 90% points. Its count includes its share of the bonds, so a formally empty shell has one too.", "In our tests against measurement (in arXiv:1505.05245 and arXiv:2007.11150), r²SCAN put the d states of Zn and Cd 1.6 to 3.2 eV too high.", "Energies are from the Fermi level, and states are counted down to −12 eV, or −17 for Zn 3d. A shell may have gaps between its marks, so its centre is a mean and needn't be a level. Weight in a distant band can pull a mark far out, and the centre too.", "Densities of states are of both spins, and are converged to about 5%, except beside narrow peaks and in dips. Those at the Fermi level are averaged over about 0.1 eV, so beside a steep edge they take in its tail."], "caution": "Some of these results are doubtful; see the notes after them.", "structure": {"cell": {"a": 3.049, "c": 12.849}, "sites": [["Rh", "1a", 0, 0, 0], ["Ag", "1b", 0, 0, 0.5], ["Ag", "2g", 0, 0, 0.2406], ["Zn", "2h", 0.5, 0.5, 0.1094], ["Zn", "2h", 0.5, 0.5, 0.3706]], "relaxed_in": "r²SCAN", "starting_structure": "a calculated one from the Alexandria database"}, "values": {"filled_shells": {"Rh 4d": {"electrons_per_atom": 8.8, "centre_eV": -2.36, "lower_mark_eV": -5.1, "upper_mark_eV": -1.1}, "Ag 4d": {"electrons_per_atom": 9.9, "centre_eV": -5.44, "lower_mark_eV": -7.0, "upper_mark_eV": -4.4}, "Zn 3d": {"electrons_per_atom": 10.0, "centre_eV": -7.65, "lower_mark_eV": -8.1, "upper_mark_eV": -6.7}}, "states_at_the_fermi_level_per_eV_per_atom": 0.25, "mean_states_per_eV_per_atom_in_ranges_from_the_fermi_level": {"−1.5 to 0 eV": 0.41, "−0.3 to 0 eV": 0.25, "0 to 0.3 eV": 0.25, "0 to 1.5 eV": 0.26}, "shares_at_the_fermi_level_percent": {"Rh 4d": 20, "Ag 4d": 5, "Zn 3d": 1, "the rest": 73}, "states_at_the_fermi_level_per_eV_per_atom_of_its_element": {"Rh 4d": 0.4, "Ag 4d": 0.036, "Zn 3d": 0.007}}, "ground_state": {"method": "r²SCAN", "program": "our DFT code", "energy_above_hull_meV_per_atom": 48, "magnetic_order": "none"}, "notes_on_the_results": {"notes": ["Within 1.5 eV of the Fermi level the density of states, per eV and atom and averaged over about 0.1 eV, is highest (0.92) at the lower end of that range. Within 1.5 eV of the Fermi level it is lowest (0.22) at the upper end of that range.", "The rest of the states lies in shells that aren't named, such as most elements' outer s, or in no orbital, as between the atoms. At the Fermi level it is so large that the named shells are a poor description. Most metals' empty p shells aren't projected on, so their neighbours' counts and shares take in part of that weight."]}, "run_times": {"this_property": ["Our DFT code, r²SCAN single point with density of states (8 atoms, 432 k-points, 2,205-point k-mesh for the density of states): 39 s on 4 vCPUs (AMD EPYC)."]}}